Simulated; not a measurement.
{"series": "The ions of Ni(MeCp)₂₋ₙ(OH)ₙ, in the gas", "what_changes": "the number of MeCp ligands that OH replaces, n", "about": "These values are gathered from the members' own records, and the series may have further members that aren't given here. A pair of members is compared in the methods that have both. The methods disagree on it if two put it in opposite orders, each by more than any stated margin, and it's otherwise too close to tell if one is within that margin. Signs are counted likewise. A percentage is null where the mean size is within the margin. Agreement between methods doesn't show that they're right.", "quantities": [{"quantity": "the vertical ionisation energy, in eV", "methods_and_checks": ["Single points in PySCF, in a triple-zeta basis with diffuse functions (quadruple zeta for CCSD(T)), on ωB97X-D3(BJ) structures, with a shared spin–orbit shift and, unless the value is vertical, zero-point energy. A member may never have been made. The check that follows covers only the members that are marked as within it. On 24 measured vertical ionisation energies of transition metals' compounds (d⁰ and d¹⁰ halides and oxides, metallocenes and two carbonyls), ωB97M-V is off by a mean of 0.22 eV (2.3%), which passes the limit of 5% that was set beforehand, as do its trends."], "members": [{"member": "Ni(MeCp)2", "note": "It's within the check. In the reference determinant of B2GP-PLYP-D3(BJ), Ni(MeCp)2⁺ at the neutral's structure is a mixture of spins (⟨S²⟩ is 1.40, against 0.75 for a pure doublet), which makes B2GP-PLYP-D3(BJ) less sure.", "ωB97M-V": 6.63, "PBE0-D3(BJ)": 6.47, "r²SCAN-D4": 6.13, "B2GP-PLYP-D3(BJ)": 6.65}, {"member": "Ni(MeCp)(OH)", "note": "In ωB97M-V, Ni(MeCp)(OH)⁺ at the neutral's structure is a mixture of spins (⟨S²⟩ is 1.23, against 0.75 for a pure doublet), and no energy is corrected for that.", "ωB97M-V": 8.12, "PBE0-D3(BJ)": 8.02, "r²SCAN-D4": 7.67, "B2GP-PLYP-D3(BJ)": 8.3, "CCSD(T)": 8.08}, {"member": "Ni(OH)2", "note": "In B2GP-PLYP-D3(BJ), Ni(OH)2⁺ at the neutral's structure slid away from the electronic state that it started in.", "ωB97M-V": 10.58, "PBE0-D3(BJ)": 10.25, "r²SCAN-D4": 9.98, "B2GP-PLYP-D3(BJ)": 10.9, "CCSD(T)": 10.71}], "agreement": {"margin": 0.05, "all methods": {"on_each_member's_sign": {"agree": 3, "disagree": 0}, "on_each_pair's_order": {"agree": 3, "disagree": 0}}, "PBE0-D3(BJ) against ωB97M-V": {"on_each_member's_sign": {"agree": 3, "disagree": 0}, "on_each_pair's_order": {"agree": 3, "disagree": 0}, "mean_difference": -0.197, "mean_absolute_difference_as_percent_of_the_mean_size": 2.3, "mean_absolute_difference_in_changes_between_members_as_percent_of_their_mean_size": 5.8}, "r²SCAN-D4 against ωB97M-V": {"on_each_member's_sign": {"agree": 3, "disagree": 0}, "on_each_pair's_order": {"agree": 3, "disagree": 0}, "mean_difference": -0.517, "mean_absolute_difference_as_percent_of_the_mean_size": 6.1, "mean_absolute_difference_in_changes_between_members_as_percent_of_their_mean_size": 3.8}, "B2GP-PLYP-D3(BJ) against ωB97M-V": {"on_each_member's_sign": {"agree": 3, "disagree": 0}, "on_each_pair's_order": {"agree": 3, "disagree": 0}, "mean_difference": 0.173, "mean_absolute_difference_as_percent_of_the_mean_size": 2.1, "mean_absolute_difference_in_changes_between_members_as_percent_of_their_mean_size": 7.6}, "CCSD(T) against ωB97M-V": {"on_each_member's_sign": {"agree": 2, "disagree": 0}, "on_each_pair's_order": {"agree": 1, "disagree": 0}, "mean_difference": 0.045, "mean_absolute_difference_as_percent_of_the_mean_size": 0.9, "mean_absolute_difference_in_changes_between_members_as_percent_of_their_mean_size": 6.9}}}, {"quantity": "the adiabatic ionisation energy, in eV", "methods_and_checks": ["Single points in PySCF, in a triple-zeta basis with diffuse functions (quadruple zeta for CCSD(T)), on ωB97X-D3(BJ) structures, with a shared spin–orbit shift and, unless the value is vertical, zero-point energy. A member may never have been made. Each ion has the lowest form that any start reached. Other isomers weren't searched for, and may lie lower. The check that follows covers only the members that are marked as within it. On 23 measured adiabatic ionisation energies of transition metals' compounds (small oxides, carbonyls, Cp compounds and three monofluorides), ωB97M-V is off by a mean of 0.22 eV (2.9%), which passes the limit of 5% that was set beforehand, as do its trends."], "members": [{"member": "Ni(MeCp)2", "note": "It's within the check. In the reference determinant of B2GP-PLYP-D3(BJ), Ni(MeCp)2⁺ is a mixture of spins (⟨S²⟩ is 1.24, against 0.75 for a pure doublet), which makes B2GP-PLYP-D3(BJ) less sure.", "ωB97M-V": 6.29, "PBE0-D3(BJ)": 6.15, "r²SCAN-D4": 5.82, "B2GP-PLYP-D3(BJ)": 6.15}, {"member": "Ni(MeCp)(OH)", "note": "In ωB97M-V, Ni(MeCp)(OH)⁺ is a mixture of spins (⟨S²⟩ is 1.08, against 0.75 for a pure doublet), and no energy is corrected for that.", "ωB97M-V": 7.85, "PBE0-D3(BJ)": 7.74, "r²SCAN-D4": 7.37, "B2GP-PLYP-D3(BJ)": 8.01, "CCSD(T)": 7.75}, {"member": "Ni(OH)2", "ωB97M-V": 10.25, "PBE0-D3(BJ)": 9.98, "r²SCAN-D4": 9.71, "B2GP-PLYP-D3(BJ)": 10.73, "CCSD(T)": 10.38}], "agreement": {"margin": 0.05, "all methods": {"on_each_member's_sign": {"agree": 3, "disagree": 0}, "on_each_pair's_order": {"agree": 3, "disagree": 0}}, "PBE0-D3(BJ) against ωB97M-V": {"on_each_member's_sign": {"agree": 3, "disagree": 0}, "on_each_pair's_order": {"agree": 3, "disagree": 0}, "mean_difference": -0.173, "mean_absolute_difference_as_percent_of_the_mean_size": 2.1, "mean_absolute_difference_in_changes_between_members_as_percent_of_their_mean_size": 4.0}, "r²SCAN-D4 against ωB97M-V": {"on_each_member's_sign": {"agree": 3, "disagree": 0}, "on_each_pair's_order": {"agree": 3, "disagree": 0}, "mean_difference": -0.497, "mean_absolute_difference_as_percent_of_the_mean_size": 6.1, "mean_absolute_difference_in_changes_between_members_as_percent_of_their_mean_size": 1.8}, "B2GP-PLYP-D3(BJ) against ωB97M-V": {"on_each_member's_sign": {"agree": 3, "disagree": 0}, "on_each_pair's_order": {"agree": 3, "disagree": 0}, "mean_difference": 0.167, "mean_absolute_difference_as_percent_of_the_mean_size": 3.2, "mean_absolute_difference_in_changes_between_members_as_percent_of_their_mean_size": 15.7}, "CCSD(T) against ωB97M-V": {"on_each_member's_sign": {"agree": 2, "disagree": 0}, "on_each_pair's_order": {"agree": 1, "disagree": 0}, "mean_difference": 0.015, "mean_absolute_difference_as_percent_of_the_mean_size": 1.3, "mean_absolute_difference_in_changes_between_members_as_percent_of_their_mean_size": 9.6}}}, {"quantity": "the adiabatic electron affinity, in eV", "methods_and_checks": ["Single points in PySCF, in a triple-zeta basis with diffuse functions (quadruple zeta for CCSD(T)), on ωB97X-D3(BJ) structures, with a shared spin–orbit shift and, unless the value is vertical, zero-point energy. A member may never have been made. Each ion has the lowest form that any start reached. Other isomers weren't searched for, and may lie lower. The check that follows covers only the members that are marked as within it. On 36 measured adiabatic electron affinities of transition metals' compounds (mostly oxides and carbonyls, with only two halides), ωB97M-V is off by a mean of 0.20 eV (9.8%), which passes the limit of 12% that was set beforehand, as do its trends."], "members": [{"member": "Ni(MeCp)2", "ωB97M-V": 0.58, "PBE0-D3(BJ)": 0.51, "r²SCAN-D4": 0.43, "B2GP-PLYP-D3(BJ)": 1.15}, {"member": "Ni(MeCp)(OH)", "note": "The double hybrid lies 0.64 eV outside the other functionals' range for this value. Either side may be wrong, as where one determinant describes a species badly.", "ωB97M-V": 1.0, "PBE0-D3(BJ)": 0.9, "r²SCAN-D4": 0.86, "B2GP-PLYP-D3(BJ)": 1.64, "CCSD(T)": 1.05}, {"member": "Ni(OH)2", "note": "In the reference determinant of B2GP-PLYP-D3(BJ), Ni(OH)2⁻ is a mixture of spins (⟨S²⟩ is 1.22, against 0.75 for a pure doublet), which makes B2GP-PLYP-D3(BJ) less sure.", "ωB97M-V": 1.62, "PBE0-D3(BJ)": 1.53, "r²SCAN-D4": 1.54, "B2GP-PLYP-D3(BJ)": 1.58, "CCSD(T)": 1.76}], "agreement": {"margin": 0.05, "all methods": {"on_each_member's_sign": {"agree": 3, "disagree": 0}, "on_each_pair's_order": {"agree": 2, "disagree": 1}}, "PBE0-D3(BJ) against ωB97M-V": {"on_each_member's_sign": {"agree": 3, "disagree": 0}, "on_each_pair's_order": {"agree": 3, "disagree": 0}, "mean_difference": -0.0867, "mean_absolute_difference_as_percent_of_the_mean_size": 8.1, "mean_absolute_difference_in_changes_between_members_as_percent_of_their_mean_size": 2.9}, "r²SCAN-D4 against ωB97M-V": {"on_each_member's_sign": {"agree": 3, "disagree": 0}, "on_each_pair's_order": {"agree": 3, "disagree": 0}, "mean_difference": -0.123, "mean_absolute_difference_as_percent_of_the_mean_size": 11.6, "mean_absolute_difference_in_changes_between_members_as_percent_of_their_mean_size": 6.7}, "B2GP-PLYP-D3(BJ) against ωB97M-V": {"on_each_member's_sign": {"agree": 3, "disagree": 0}, "on_each_pair's_order": {"agree": 2, "disagree": 1}, "mean_difference": 0.39, "mean_absolute_difference_as_percent_of_the_mean_size": 39.1, "mean_absolute_difference_in_changes_between_members_as_percent_of_their_mean_size": 65.4}, "CCSD(T) against ωB97M-V": {"on_each_member's_sign": {"agree": 2, "disagree": 0}, "on_each_pair's_order": {"agree": 1, "disagree": 0}, "mean_difference": 0.095, "mean_absolute_difference_as_percent_of_the_mean_size": 7.3, "mean_absolute_difference_in_changes_between_members_as_percent_of_their_mean_size": 14.5}}}, {"quantity": "the peak of the total cross section for ionisation by electrons, in Å²", "methods_and_checks": ["The binary-encounter-Bethe (BEB) model, on PySCF's Hartree–Fock orbitals with its threshold moved to DFT's ionisation energy, or on G₀W₀'s levels from ωB97X-D3(BJ). Both have core potentials beyond Ne. On 1 measured peak cross section of a transition metal's compound, BEB on Hartree–Fock's levels is off by 0.30 Å² (2.0%), but that is too few to judge."], "members": [{"member": "Ni(MeCp)2", "BEB on Hartree–Fock's levels": 29.0, "BEB on G₀W₀'s levels": 33.9}, {"member": "Ni(MeCp)(OH)", "BEB on Hartree–Fock's levels": 16.7, "BEB on G₀W₀'s levels": 19.7}, {"member": "Ni(OH)2", "BEB on Hartree–Fock's levels": 6.48, "BEB on G₀W₀'s levels": 7.74}], "agreement": {"BEB on G₀W₀'s levels against BEB on Hartree–Fock's levels": {"on_each_member's_sign": {"agree": 3, "disagree": 0}, "on_each_pair's_order": {"agree": 3, "disagree": 0}, "mean_difference": 3.05, "mean_absolute_difference_as_percent_of_the_mean_size": 17.6, "mean_absolute_difference_in_changes_between_members_as_percent_of_their_mean_size": 16.2}}}, {"quantity": "the mean static electronic polarisability, in Å³", "methods_and_checks": ["ωB97M-V without its VV10 term, in PySCF, with all electrons in x2c-TZVPPall and diffuse functions. The polarisability is the electronic part alone, from the dipole in small static fields. The check that follows covers only the members that are marked as within it. On 16 measured polarisabilities (of hydrides, halides, three metallocenes and OsO4), ωB97M-V is off by a mean of 0.31 Å³ (3.6%), which passes the limit of 6% that was set beforehand, as do its trends."], "members": [{"member": "Ni(MeCp)2", "ωB97M-V": 22.8}, {"member": "Ni(MeCp)(OH)", "ωB97M-V": 14.0}, {"member": "Ni(OH)2", "ωB97M-V": 5.28}]}]}